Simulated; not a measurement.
{"material": "amorphous Hf₀.₈Mg₀.₂O₁.₈ on monolayer MoSe₂", "family": "amorphous insulators on monolayer channels", "design": {"channel": "MoSe2", "host": "Hf", "guest": "Mg", "share": 0.2, "nitrogen": 0}, "what": "one periodic stack of amorphous Hf₀.₈Mg₀.₂O₁.₈ and monolayer MoSe₂, with two interfaces", "formula": "Hf36Mg9Mo12H8O85Se24", "method": "A stack is periodic, with one perfect trigonal prismatic sheet of 12 formula units between the two faces of a film of the insulator. The film was melted and quenched alone by the learned potential PET-MAD, with every mass set to 25 u, and four hydrogens on each face, which extra anions balance (two H₂O in an oxide). Restraints kept it within 21 Å, the anions apart, and each hydrogen on an anion near its face. That potential, with D3's dispersion, laid the sheet on the film and set the stack's height. Then r²SCAN+rVV10 relaxed its atoms for up to about eight steps at Γ, and r²SCAN at one other k-point lined up the sheet and the film's middle by the potentials at their atoms. The insulator's edges are medians over 6 cells of the glass alone, which PET-MAD quenched and r²SCAN relaxed. They are from PBE0 with 1/ε∞ of exact exchange, in one snapshot of PET-MAD's zero-point and 300 K vibrations. The sheet is cut from the 2H crystal, as r²SCAN+rVV10 relaxes that. Its edges are the free sheet's in HSE06, each moved as spin–orbit coupling moves r²SCAN's. The code is our DFT code, but for the crystal, the spin–orbit shifts and the glass's ε∞, which are VASP's.", "check_against_measurements": {"summary": "This method failed its check, against 20 barriers for holes by photoemission on MoS₂ and WS₂ of one or more layers. A change of insulator was 1.31 eV off (root mean square), where 0.5 was allowed and predicting no change gives 1.28. The values were 1.0 eV off, and the worst, one each of TiO₂ and ZnO, 2.5 eV. Three changes of channel on silica were 0.95 eV off, against 0.57. Six conduction edges by internal photoemission were from 0.4 eV too low to 1.4 eV too high. These figures are from before hydrogen was tethered to the anions in the melt. The channel's gap, which the barrier for electrons subtracts, is unchecked, as are the density, the permittivity and the bonds.", "properties": {}}, "caveats": ["The barriers rest on the dipoles of the film's faces, which the potential and the assumed amount of hydrogen set, and the standard errors leave that out. The potential feels no long-range field, and nothing keeps a film unpolarised. So a stack's barriers are for the film's middle, between faces whose own can differ by 2 eV. An insulator that is grown on a sheet may meet it quite differently, and its screening of the sheet's gap isn't included.", "A stack has a gap if r²SCAN gives it over 0.3 eV at its one k-point. The others are averaged in, and the mean is unsound if they are the majority.", "By our own rule, a cell is partly crystallised if its cations' strongest Bragg peak is over half a perfect crystal's. Glassy ones have 0.15 to 0.4 of it, and some lie between.", "The hybrid's gaps of these glasses can miss those of real films by about 2 eV either way. Silica's is 9.9 eV against a measured 8.9 (Afanas'ev and Stesmans, 2000).", "The quick quench leaves defects in some films, such as molecules of water, or silicon with under four anions."], "this_stack": {"electron_barrier_ev": 2.391, "hole_barrier_ev": 1.999, "r2scan_gap_at_one_k_point_ev": 1.994}, "mean_of_all_stacks": {"electron_barrier_ev": 2.124, "hole_barrier_ev": 2.266, "percent_with_a_gap": 100.0}, "partly_crystallised": false, "strongest_bragg_peak_of_the_cations": 0.264, "closest_pair_across_without_hydrogen": {"atoms": "Se–O", "angstrom": 3.16}, "hydrogens_on_no_anion": 0, "oxygens_with_two_or_more_hydrogens": 0, "quench_ps": 14.4, "structure_from_learned_potential": {"lattice_angstrom": [[11.46, 0.0, 0.0], [-5.73, 9.924, 0.0], [0.0, 0.0, 23.567]], "sites_fractional": [["Mo", 0.2007, 0.6962, 0.0685], ["Se", 0.8678, 0.3636, 0.9974], ["Se", 0.8672, 0.3588, 0.1376], ["Mo", 0.368, 0.0289, 0.0687], ["Se", 0.0332, 0.6955, 0.9985], ["Se", 0.0343, 0.6952, 0.14], ["Mo", 0.2027, 0.1964, 0.0682], ["Se", 0.868, 0.8609, 0.9982], ["Se", 0.8675, 0.864, 0.1388], ["Mo", 0.3678, 0.5294, 0.0686], ["Se", 0.0367, 0.1965, 0.9968], ["Se", 0.0347, 0.1964, 0.1362], ["Mo", 0.5328, 0.8607, 0.0676], ["Se", 0.2024, 0.5308, 0.9977], ["Se", 0.2004, 0.53, 0.1377], ["Mo", 0.5346, 0.3622, 0.0693], ["Se", 0.2003, 0.0283, 0.9992], ["Se", 0.2018, 0.0296, 0.1391], ["Mo", 0.7008, 0.6961, 0.0691], ["Se", 0.369, 0.363, 0.999], ["Se", 0.3675, 0.3626, 0.139], ["Mo", 0.8674, 0.0287, 0.067], ["Se", 0.5347, 0.6941, 0.9979], ["Se", 0.5336, 0.6961, 0.139], ["Mo", 0.6999, 0.1947, 0.0672], ["Se", 0.3662, 0.8615, 0.9982], ["Se", 0.3676, 0.8622, 0.1386], ["Mo", 0.8688, 0.5289, 0.0695], ["Se", 0.533, 0.1961, 0.9979], ["Se", 0.5353, 0.1952, 0.1387], ["Mo", 0.0344, 0.862, 0.0692], ["Se", 0.7033, 0.5299, 0.0002], ["Se", 0.7016, 0.5292, 0.1397], ["Mo", 0.0353, 0.3632, 0.067], ["Se", 0.7005, 0.0281, 0.9973], ["Se", 0.6987, 0.0278, 0.1363], ["O", 0.0852, 0.0023, 0.5232], ["O", 0.6755, 0.9424, 0.6291], ["Hf", 0.399, 0.9367, 0.8121], ["Hf", 0.6578, 0.9618, 0.4464], ["Mg", 0.9664, 0.0813, 0.4887], ["Hf", 0.1293, 0.9981, 0.3588], ["Hf", 0.7401, 0.0936, 0.8202], ["Hf", 0.5114, 0.7184, 0.3508], ["O", 0.6086, 0.5411, 0.4276], ["O", 0.495, 0.0319, 0.281], ["O", 0.7382, 0.7535, 0.8631], ["Hf", 0.7797, 0.5826, 0.5665], ["Hf", 0.0886, 0.7222, 0.7737], ["O", 0.4755, 0.7321, 0.7043], ["Hf", 0.8175, 0.9994, 0.3296], ["O", 0.9421, 0.4647, 0.4047], ["Hf", 0.0696, 0.2474, 0.8436], ["O", 0.1551, 0.5991, 0.6339], ["O", 0.2465, 0.249, 0.8656], ["Hf", 0.6285, 0.1468, 0.3514], ["O", 0.2051, 0.2351, 0.6624], ["O", 0.4268, 0.5523, 0.8006], ["O", 0.6369, 0.3177, 0.3702], ["O", 0.5657, 0.2336, 0.6786], ["O", 0.8452, 0.6361, 0.3365], ["Mg", 0.9305, 0.2819, 0.2605], ["O", 0.7239, 0.7445, 0.7114], ["Mg", 0.5394, 0.9621, 0.5837], ["O", 0.9227, 0.235, 0.7805], ["Hf", 0.1831, 0.59, 0.4168], ["O", 0.9214, 0.0485, 0.5832], ["Mg", 0.6619, 0.888, 0.7065], ["O", 0.9568, 0.256, 0.5107], ["O", 0.1974, 0.9055, 0.3125], ["O", 0.5644, 0.4374, 0.7588], ["Mg", 0.8517, 0.1791, 0.587], ["O", 0.507, 0.9291, 0.4991], ["O", 0.3787, 0.5214, 0.3348], ["Hf", 0.9241, 0.4218, 0.8113], ["O", 0.6683, 0.1563, 0.5797], ["O", 0.1561, 0.2367, 0.4552], ["O", 0.6966, 0.6777, 0.5247], ["Hf", 0.5777, 0.352, 0.4431], ["O", 0.5953, 0.4624, 0.6075], ["O", 0.5197, 0.7214, 0.5678], ["O", 0.1955, 0.2447, 0.558], ["Hf", 0.1572, 0.3847, 0.5107], ["O", 0.1914, 0.1845, 0.3343], ["O", 0.878, 0.0648, 0.4076], ["Mg", 0.2414, 0.5447, 0.7934], ["O", 0.758, 0.9557, 0.777], ["O", 0.9728, 0.0136, 0.6849], ["O", 0.0812, 0.4237, 0.8566], ["O", 0.3915, 0.2015, 0.5849], ["Hf", 0.3662, 0.6572, 0.6297], ["O", 0.8839, 0.6532, 0.4621], ["O", 0.8606, 0.0832, 0.2473], ["O", 0.2222, 0.0189, 0.437], ["O", 0.1293, 0.3771, 0.2553], ["O", 0.8142, 0.4019, 0.7365], ["Hf", 0.2058, 0.0623, 0.8288], ["Hf", 0.0559, 0.2145, 0.7145], ["Hf", 0.7398, 0.8504, 0.5768], ["O", 0.186, 0.3497, 0.7706], ["O", 0.2383, 0.8889, 0.5334], ["O", 0.1556, 0.6387, 0.3268], ["Hf", 0.3373, 0.855, 0.3254], ["Hf", 0.1641, 0.7807, 0.6067], ["O", 0.0769, 0.5327, 0.7502], ["O", 0.2978, 0.4949, 0.5724], ["O", 0.1118, 0.3935, 0.3855], ["O", 0.733, 0.2732, 0.8324], ["Hf", 0.2898, 0.1841, 0.4951], ["Hf", 0.5028, 0.5988, 0.496], ["O", 0.8178, 0.19, 0.3284], ["O", 0.771, 0.9441, 0.5031], ["O", 0.5586, 0.9509, 0.8647], ["O", 0.1051, 0.5294, 0.4952], ["O", 0.4364, 0.0083, 0.3832], ["O", 0.568, 0.0647, 0.7687], ["O", 0.3141, 0.5202, 0.453], ["O", 0.5789, 0.75, 0.4349], ["O", 0.9681, 0.2949, 0.6596], ["O", 0.8853, 0.0846, 0.87], ["O", 0.3689, 0.7515, 0.3925], ["O", 0.896, 0.4278, 0.2667], ["Hf", 0.9488, 0.5445, 0.329], ["Mg", 0.2533, 0.556, 0.2842], ["Hf", 0.5385, 0.5952, 0.7287], ["O", 0.3283, 0.9997, 0.8795], ["O", 0.011, 0.688, 0.6909], ["O", 0.3632, 0.8322, 0.6166], ["O", 0.8207, 0.4467, 0.6159], ["Hf", 0.9263, 0.8191, 0.6913], ["Hf", 0.262, 0.3474, 0.3811], ["O", 0.9686, 0.8791, 0.4131], ["Hf", 0.601, 0.2788, 0.5979], ["Hf", 0.8857, 0.908, 0.8285], ["O", 0.0505, 0.9537, 0.8763], ["O", 0.4191, 0.2023, 0.8032], ["Hf", 0.0953, 0.07, 0.6083], ["Hf", 0.9631, 0.4704, 0.6723], ["O", 0.4611, 0.1601, 0.4842], ["Hf", 0.4265, 0.3818, 0.826], ["O", 0.6235, 0.9426, 0.3563], ["O", 0.9968, 0.6848, 0.5545], ["O", 0.4074, 0.5034, 0.6676], ["O", 0.9696, 0.6061, 0.8331], ["Hf", 0.3649, 0.9571, 0.4635], ["Mg", 0.9185, 0.5015, 0.4847], ["Hf", 0.3751, 0.3688, 0.6048], ["O", 0.7133, 0.7862, 0.3379], ["O", 0.7022, 0.1531, 0.4301], ["O", 0.4109, 0.7476, 0.2832], ["Hf", 0.7867, 0.6994, 0.3991], ["O", 0.2324, 0.9324, 0.7761], ["O", 0.3865, 0.2922, 0.4193], ["O", 0.7162, 0.4142, 0.5119], ["O", 0.2806, 0.7413, 0.8021], ["O", 0.0638, 0.0951, 0.7871], ["O", 0.8376, 0.7603, 0.6129], ["O", 0.1153, 0.9146, 0.6394], ["O", 0.5629, 0.4554, 0.885], ["O", 0.9684, 0.9547, 0.3025], ["O", 0.9604, 0.8149, 0.7751], ["Hf", 0.6092, 0.2768, 0.7569], ["Mg", 0.9114, 0.265, 0.4097], ["Hf", 0.0596, 0.8273, 0.4817], ["O", 0.4367, 0.401, 0.5162], ["O", 0.1747, 0.7719, 0.4344], ["H", 0.17, 0.3242, 0.2452], ["H", 0.873, 0.0361, 0.2162], ["H", 0.0111, 0.0045, 0.2685], ["H", 0.522, 0.0201, 0.2437], ["H", 0.5542, 0.8959, 0.8963], ["H", 0.6903, 0.6592, 0.8751], ["H", 0.6042, 0.4091, 0.9022], ["H", 0.2895, 0.9437, 0.9126]]}, "structure_after_r2scan": {"lattice_angstrom": [[11.46, 0.0, 0.0], [-5.73, 9.924, 0.0], [0.0, 0.0, 23.567]], "sites_fractional": [["Mo", 0.2225, 0.7338, 0.0625], ["Se", 0.8915, 0.4032, 0.9899], ["Se", 0.8911, 0.4009, 0.1311], ["Mo", 0.3915, 0.0692, 0.0623], ["Se", 0.0581, 0.7358, 0.9908], ["Se", 0.0565, 0.7346, 0.133], ["Mo", 0.2249, 0.235, 0.0614], ["Se", 0.8903, 0.8999, 0.9912], ["Se", 0.8905, 0.9026, 0.1318], ["Mo", 0.3904, 0.5686, 0.0623], ["Se", 0.059, 0.2353, 0.9898], ["Se", 0.0565, 0.2343, 0.1303], ["Mo", 0.5582, 0.9011, 0.0617], ["Se", 0.225, 0.5697, 0.9909], ["Se", 0.2224, 0.5669, 0.1326], ["Mo", 0.5575, 0.4021, 0.0618], ["Se", 0.2243, 0.0677, 0.9918], ["Se", 0.2245, 0.0688, 0.1326], ["Mo", 0.7237, 0.7344, 0.0619], ["Se", 0.3907, 0.4027, 0.9916], ["Se", 0.3905, 0.4014, 0.1326], ["Mo", 0.8901, 0.068, 0.0602], ["Se", 0.5572, 0.7337, 0.9911], ["Se", 0.5577, 0.735, 0.1327], ["Mo", 0.7243, 0.2357, 0.0603], ["Se", 0.3901, 0.8995, 0.9931], ["Se", 0.3914, 0.9015, 0.1325], ["Mo", 0.8916, 0.5689, 0.0616], ["Se", 0.5566, 0.2356, 0.9905], ["Se", 0.5593, 0.236, 0.1321], ["Mo", 0.0576, 0.9013, 0.062], ["Se", 0.7248, 0.5687, 0.9913], ["Se", 0.7247, 0.568, 0.1324], ["Mo", 0.0577, 0.402, 0.0605], ["Se", 0.7229, 0.0678, 0.9901], ["Se", 0.7241, 0.0697, 0.1308], ["O", 0.0861, 0.9984, 0.5256], ["O", 0.6904, 0.9544, 0.6302], ["Hf", 0.4009, 0.9226, 0.8072], ["Hf", 0.6501, 0.9502, 0.4499], ["Mg", 0.9587, 0.0715, 0.4925], ["Hf", 0.1169, 0.9889, 0.3631], ["Hf", 0.7421, 0.0857, 0.8251], ["Hf", 0.4997, 0.7069, 0.3558], ["O", 0.5998, 0.5359, 0.4278], ["O", 0.4848, 0.0201, 0.285], ["O", 0.73, 0.7439, 0.8625], ["Hf", 0.7725, 0.5695, 0.5688], ["Hf", 0.0852, 0.7084, 0.7756], ["O", 0.4822, 0.74, 0.7035], ["Hf", 0.8079, 0.9896, 0.332], ["O", 0.9295, 0.4554, 0.4087], ["Hf", 0.0703, 0.2352, 0.8493], ["O", 0.1509, 0.5835, 0.6351], ["O", 0.2463, 0.2342, 0.8685], ["Hf", 0.6179, 0.1362, 0.3557], ["O", 0.2049, 0.2356, 0.6657], ["O", 0.4281, 0.556, 0.7986], ["O", 0.6288, 0.3092, 0.3736], ["O", 0.5417, 0.2127, 0.6673], ["O", 0.8493, 0.639, 0.3405], ["Mg", 0.9253, 0.2717, 0.265], ["O", 0.7255, 0.7435, 0.7087], ["Mg", 0.5343, 0.9441, 0.5861], ["O", 0.9296, 0.2273, 0.784], ["Hf", 0.1702, 0.5793, 0.4193], ["O", 0.923, 0.0374, 0.5837], ["Mg", 0.6726, 0.8918, 0.7068], ["O", 0.9447, 0.2449, 0.5123], ["O", 0.1843, 0.8955, 0.3174], ["O", 0.5515, 0.4297, 0.7491], ["Mg", 0.836, 0.1558, 0.594], ["O", 0.5, 0.9229, 0.5013], ["O", 0.3658, 0.511, 0.3375], ["Hf", 0.9202, 0.4064, 0.8156], ["O", 0.655, 0.1426, 0.5782], ["O", 0.1438, 0.2282, 0.4579], ["O", 0.6709, 0.6569, 0.5331], ["Hf", 0.5646, 0.3499, 0.444], ["O", 0.5795, 0.4341, 0.607], ["O", 0.5187, 0.7378, 0.5722], ["O", 0.1837, 0.2469, 0.5612], ["Hf", 0.1447, 0.3749, 0.5131], ["O", 0.1742, 0.1742, 0.3383], ["O", 0.8713, 0.0537, 0.4091], ["Mg", 0.2364, 0.5331, 0.7961], ["O", 0.7672, 0.9533, 0.7776], ["O", 0.9763, 0.009, 0.6868], ["O", 0.0859, 0.4148, 0.8585], ["O", 0.3489, 0.1759, 0.5856], ["Hf", 0.3626, 0.6547, 0.6323], ["O", 0.8651, 0.6411, 0.472], ["O", 0.863, 0.076, 0.2496], ["O", 0.2186, 0.0127, 0.4398], ["O", 0.1233, 0.3724, 0.2552], ["O", 0.7989, 0.375, 0.7407], ["Hf", 0.2073, 0.0503, 0.8307], ["Hf", 0.0542, 0.2024, 0.7196], ["Hf", 0.7384, 0.8422, 0.5797], ["O", 0.199, 0.3383, 0.7765], ["O", 0.2322, 0.8766, 0.5369], ["O", 0.1422, 0.6274, 0.3299], ["Hf", 0.3254, 0.8455, 0.3299], ["Hf", 0.1562, 0.7675, 0.6109], ["O", 0.0709, 0.5182, 0.7517], ["O", 0.3145, 0.5039, 0.5676], ["O", 0.0966, 0.3817, 0.3868], ["O", 0.7598, 0.2587, 0.8538], ["Hf", 0.2765, 0.1759, 0.4978], ["Hf", 0.4838, 0.5912, 0.5031], ["O", 0.8039, 0.1752, 0.3302], ["O", 0.7657, 0.9272, 0.5042], ["O", 0.5551, 0.9249, 0.8602], ["O", 0.0952, 0.5214, 0.4981], ["O", 0.4275, 0.9986, 0.3877], ["O", 0.5741, 0.0739, 0.7715], ["O", 0.2987, 0.5048, 0.4537], ["O", 0.5581, 0.7381, 0.4412], ["O", 0.961, 0.2796, 0.6639], ["O", 0.8864, 0.0701, 0.8732], ["O", 0.3556, 0.7397, 0.3958], ["O", 0.8847, 0.4143, 0.2699], ["Hf", 0.9366, 0.5311, 0.3323], ["Mg", 0.2439, 0.5489, 0.2868], ["Hf", 0.5387, 0.5986, 0.728], ["O", 0.342, 0.9946, 0.8738], ["O", 0.0131, 0.68, 0.6921], ["O", 0.3561, 0.8279, 0.6226], ["O", 0.8294, 0.4513, 0.6173], ["Hf", 0.9288, 0.8124, 0.6914], ["Hf", 0.2497, 0.3386, 0.3841], ["O", 0.9616, 0.868, 0.4195], ["Hf", 0.5644, 0.2476, 0.5806], ["Hf", 0.8862, 0.8977, 0.8296], ["O", 0.0504, 0.9367, 0.877], ["O", 0.4044, 0.1958, 0.7922], ["Hf", 0.1014, 0.0683, 0.6109], ["Hf", 0.9566, 0.4546, 0.6747], ["O", 0.457, 0.1564, 0.4943], ["Hf", 0.4044, 0.3686, 0.8154], ["O", 0.6132, 0.9301, 0.3604], ["O", 0.994, 0.676, 0.5574], ["O", 0.4037, 0.5052, 0.6675], ["O", 0.9641, 0.5924, 0.8342], ["Hf", 0.3557, 0.9489, 0.4681], ["Mg", 0.9063, 0.4851, 0.4894], ["Hf", 0.3684, 0.3638, 0.6071], ["O", 0.7029, 0.7745, 0.3443], ["O", 0.695, 0.1417, 0.4329], ["O", 0.4005, 0.7395, 0.2877], ["Hf", 0.781, 0.6923, 0.4031], ["O", 0.2308, 0.9189, 0.7775], ["O", 0.3743, 0.2784, 0.4201], ["O", 0.6994, 0.395, 0.5142], ["O", 0.2769, 0.7266, 0.8012], ["O", 0.0636, 0.0843, 0.7903], ["O", 0.8372, 0.7498, 0.6129], ["O", 0.1118, 0.9066, 0.641], ["O", 0.5449, 0.4432, 0.8748], ["O", 0.9558, 0.9396, 0.3063], ["O", 0.9566, 0.8033, 0.775], ["Hf", 0.588, 0.2644, 0.7425], ["Mg", 0.9005, 0.2528, 0.4136], ["Hf", 0.052, 0.8157, 0.4873], ["O", 0.4296, 0.3887, 0.5167], ["O", 0.1635, 0.7625, 0.4372], ["H", 0.1607, 0.3136, 0.2531], ["H", 0.9102, 0.0414, 0.2276], ["H", 0.9446, 0.8741, 0.2782], ["H", 0.5154, 0.0009, 0.25], ["H", 0.5549, 0.8469, 0.8759], ["H", 0.6751, 0.6486, 0.8703], ["H", 0.5949, 0.4034, 0.89], ["H", 0.38, 0.0114, 0.9115]]}, "definitions": "The barrier for holes is the channel's valence edge less the insulator's, and that for electrons is the insulator's conduction edge less the channel's. By our own rule, the glass's valence edge passes over one filled level for every 20 anions, which in oxides usually puts it 0.2 to 0.7 eV under the highest, and with nitrogen can put it further. Its conduction edge passes over up to as many empty levels that are spread over fewer than ten atoms.", "run_times": ["r²SCAN and HSE06 on the channel in our DFT code, 2 runs (3 to 12 atoms): 10 to 58 s each on 16 vCPUs (AMD EPYC).", "melt, quench and vibrations of the glass with PET-MAD, 6 runs (98 atoms): 1,162 to 2,651 s each on 4 vCPUs (AMD EPYC, Intel Xeon).", "r²SCAN relaxation of the glass in our DFT code, 6 runs (98 atoms): 187 to 298 s each on 16 vCPUs (AMD EPYC).", "levels of the glass in our DFT code, once with HSE06 and twice with dielectric-dependent PBE0, 6 runs (98 atoms): 358 to 426 s each on 16 vCPUs (AMD EPYC).", "melt and quench of the film with PET-MAD, 16 runs (138 atoms): 1,072 to 2,748 s each on 4 vCPUs (AMD EPYC, Intel Xeon).", "relaxation of the sheet on the film with PET-MAD and D3, 16 runs (174 atoms): 331 to 861 s each on 4 vCPUs (AMD EPYC, Intel Xeon).", "r²SCAN+rVV10 relaxation of the stack in our DFT code, 16 runs (174 atoms): 94 to 286 s each on 16 vCPUs (AMD EPYC, Intel Xeon)."]}